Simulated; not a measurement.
{"formula": "Rb2CuPS4", "space_group": "Fddd", "property": "relaxed structure and formation energy", "method": {"name": "r²SCAN+rVV10", "program": "dft"}, "notes": ["A learned potential took the relaxation's first steps, and DFT finished it. No distortion of lower symmetry was looked for, except any that an order of spins or orbitals brings, so the crystal may be unstable against one.", "The hull is built from a list of measured and predicted phases of these elements, in the same method. Most of those were relaxed by a learned potential and then loosely by DFT, which in a few left the potential's cell as it was.", "In our tests the cohesive energies of 22 transition metals missed by 0.4 eV per atom on average, and a compound carries its elements' errors in proportion.", "The formation energy is relative to bcc Rb, fcc Cu, black P (measured enthalpies usually start from red P or else from white P, which lies higher) and orthorhombic S₈.", "Our list of phases has no other structure of this formula, so none was compared.", "r²SCAN+rVV10 puts Cu's and Ag's filled d levels too high, so such a compound's gap is typically 0.6 to 1.1 eV too narrow, and can close."], "values": {"formation_energy_eV_per_atom": -0.86, "energy_above_hull_meV_per_atom": 68, "cohesive_energy_eV_per_atom": 3.57, "band_gap_eV": 1.77, "gap_is_direct": false, "least_direct_gap_eV": 1.84, "density_g_per_cm3": 3.11, "volume_Å3_per_atom": 26.27, "magnetic_order": "none", "dimensions_of_bonding": 3, "is_polar": false, "nearest_neighbours_Å": {"P–S": 2.06, "Cu–S": 2.34, "Rb–S": 3.36}, "neighbours": {"Rb": "8 S at 3.36 to 3.71 Å [2 more S at 4.37 Å]", "Cu": "4 S at 2.34 Å [CuS₄ tetrahedron, angles 90 to 120°]", "P": "4 S at 2.06 Å", "S": "1 P at 2.06 Å, 1 Cu at 2.34 Å (P–S–Cu 81°) and 4 Rb at 3.36 to 3.71 Å"}, "shortest_distances_of_other_pairs_Å": {"Rb–Cu": 3.86, "Rb–P": 3.86}, "lowest_mixture_of_other_formulas": [{"formula": "Rb3PS4", "space_group": "Pnma", "share_of_atoms": 0.667, "formation_energy_eV_per_atom": -1.205, "structure_is_from": "the Materials Project"}, {"formula": "Cu3PS4", "space_group": "Pmn2_1", "share_of_atoms": 0.333, "formation_energy_eV_per_atom": -0.376, "structure_is_from": "the Materials Project"}], "energy_above_that_mixture_meV_per_atom": 68}, "structure": {"origin_choice": 2, "cell": {"a": 5.747, "b": 12.62, "c": 23.183}, "sites": [["Rb", "16g", 0.125, 0.125, 0.302], ["Cu", "8a", 0.125, 0.125, 0.125], ["P", "8b", 0.125, 0.125, 0.625], ["S", "32h", 0.0877, 0.2819, 0.8249]], "relaxed_in": "r²SCAN+rVV10", "before_relaxation": {"source": "a calculated one from the Alexandria database", "space_group": "Fddd", "origin_choice": 2, "cell": {"a": 5.845, "b": 13.171, "c": 23.724}, "sites": [["Rb", "16g", 0.125, 0.125, 0.3036], ["Cu", "8a", 0.125, 0.125, 0.125], ["P", "8b", 0.125, 0.125, 0.625], ["S", "32h", 0.0861, 0.2848, 0.8263]]}}, "notes_on_the_results": {"notes": ["Through its 4 S, Cu shares edges with 2 P. Through its 4 S, P shares edges with 2 Cu. That count leaves out Rb.", "No moments survive from a start with parallel spins.", "The band gap is indirect, from a point near k = (0.58, 0, 0) to Γ. The least direct gap lies at a point near k = (0.53, 0, 0). Here k is in the reciprocal axes of the conventional cell."], "on_the_method": {"known_error": "On compounds with a large volume per atom in our tests, it missed measured formation enthalpies by 0.06 eV per atom and volumes by 1.7% on average. Its competing phases and elements may have used any of our builds. Put on one zero, their energies agreed within 0.13 meV per atom in nine of ten, but about one magnetic run in fifty ended in another state."}}, "run_times": {"relaxation_and_ground_state": ["The learned potential PET-MAD, first guess at the structure, which DFT may not use (16 atoms): 8 s on 4 vCPUs (AMD EPYC).", "r²SCAN+rVV10 single point (16 atoms, 20 k-points, spin-polarised): 19 s on 4 vCPUs (Intel Xeon).", "r²SCAN+rVV10 single point (16 atoms, 120 k-points): 17 s on 16 vCPUs (Intel Xeon).", "r²SCAN+rVV10 relaxation (16 atoms, 20 k-points, 5 steps): 12 s on 16 vCPUs (Intel Xeon).", "r²SCAN+rVV10 single point with band energies, 2 runs (16 atoms, 20 k-points): 8 s (bands at 23 k-points) and 11 s (bands at 42 k-points) on 16 vCPUs (Intel Xeon).", "r²SCAN+rVV10 single point with band energies (16 atoms, 20 k-points, bands at 15 k-points): 19 s on 4 vCPUs (Intel Xeon).", "Together these used 16 vCPU-minutes."]}}